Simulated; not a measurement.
{"formula": "CsB5O6(OH)4·2H2O", "space_group": "C2/c", "property": "band gap", "method": {"name": "HSE06, without phonons or spin–orbit coupling, but for the values that name the coupling", "program": "dft"}, "values": {"band_gap_eV": 7.63, "gap_type": "direct", "valence_top_at": "Γ", "conduction_bottom_at": "Γ", "least_direct_gap_eV": 7.63, "band_gap_with_spin_orbit_eV": 7.63}, "structure": {"cell": {"a": 7.88, "b": 11.995, "c": 11.721, "beta": 93.92}, "sites": [["Cs", "4e", 0, 0.2203, 0.25], ["H", "8f", 0.1995, 0.0766, 0.5194], ["H", "8f", 0.1845, 0.516, 0.2477], ["H", "8f", 0.2235, 0.4426, 0.0686], ["H", "8f", 0.2044, 0.0946, 0.7438], ["B", "4e", 0, 0.7193, 0.25], ["B", "8f", 0.0697, 0.2138, 0.5569], ["B", "8f", 0.1282, 0.3633, 0.9309], ["O", "8f", 0.0362, 0.2932, 0.9963], ["O", "8f", 0.0904, 0.2083, 0.6731], ["O", "8f", 0.1227, 0.3535, 0.815], ["O", "8f", 0.1459, 0.1435, 0.4858], ["O", "8f", 0.2285, 0.4427, 0.9839], ["O", "8f", 0.2137, 0.4481, 0.2074]], "relaxed_in": "r²SCAN+rVV10", "starting_structure": "a measured one from the Crystallography Open Database"}, "ground_state": {"method": "r²SCAN+rVV10", "program": "dft", "energy_above_hull_meV_per_atom": 2, "band_gap_eV": 6.33, "magnetic_order": "none"}, "notes_on_the_results": {"notes": ["Spin–orbit coupling doesn't change the gap in r²SCAN on this structure, and so is taken not to change HSE06's.", "The remaining notes are on the crystal's structure and ground state.", "Its volume ends 6% smaller than in the measured structure from which it began. The calculation leaves out thermal and zero-point expansion."], "on_the_method": {"known_error": "In our tests on 19 crystals other than halides to which it gave over 6 eV, HSE06 missed the measured gap, mostly an edge of absorption, by 0.65 eV on average, and was usually too narrow."}}, "run_times": {"this_property": ["HSE06 single point with band energies (52 atoms, 12 k-points, bands at 3 k-points): 43 s on 16 vCPUs (AMD EPYC).", "r²SCAN single point, 2 runs (52 atoms): 7 s (18 k-points) and 22 s (96 k-points) on 16 vCPUs (AMD EPYC).", "r²SCAN single point with band energies, 2 runs (52 atoms, 18 k-points): 12 s (bands at 5 k-points) and 20 s (bands at 55 k-points) on 16 vCPUs.", "r²SCAN+SOC single point with band energies (52 atoms, 18 k-points, with a search for the band edges over many further k-points): 27 s on 16 vCPUs (AMD EPYC).", "Together these used 35 vCPU-minutes.", "Of these, the runs added for a study of the band edges with spin–orbit coupling (methods run: r²SCAN, r²SCAN+SOC) used 23 vCPU-minutes.", "A calculation may also rest on runs that weren't added for it."]}}